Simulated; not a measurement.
{"property": "migration barrier of a dopant or an impurity", "host": "LaAlO3", "host_structure": "rhombohedral", "guest": "Br", "defect": "interstitial Br", "charge": -1, "unpaired_electrons": 0, "choice_of_charge": "A rough first look in r²SCAN tried the charges +1 and −1. This one was taken as the lowest of those over part of the gap. It needn't be the stable one at a given Fermi level.", "definition": "The highest point of the lowest path that was found on which the guest can travel without end in at least one direction, counted from the defect's lowest form (a form is a relaxed local minimum), at a fixed charge and spin. As for diffusion in equilibrium, the path needn't pass through that form, though a guest that starts there has to get out of it first. The guest may take a host atom's site while that atom stays beside it (within 3.3 Å for the lowest form, unless the path has a lower one, and about 4.7 Å on the way, or 0.3 Å more in the larger cell). It leaves out the energy to form the defect, and any trapping at others.", "method": "Plane-wave PAW DFT in our DFT code, on the host's r²SCAN lattice, with the supercell fixed and all atoms free. Forms were relaxed from many starts and joined by climbing-image elastic bands, in r²SCAN at 420 eV, in 80 sites with one mean-value k-point. The search then went on from its low forms and hops in 270 sites with the Γ point. In all it took 172 relaxations and 151 bands in r²SCAN. r²SCAN's barrier is from single points on the deciding structures, at 520 eV with one mean-value k-point. HSE06's adds to each of those the change from r²SCAN to HSE06 in the 80-site cell, where both relaxed the forms and the bands. HSE06 had no search of its own. The barrier has no spin polarisation. Single points at 420 eV, with the searches' k-points, then tested the lowest form and the highest saddle against r²SCAN's triplet and, if that lay under 2.5 eV above, against a start with opposite spins. Warnings about magnetism can come from those. A charged cell has a uniform background, and no correction, which would nearly cancel in a barrier. There is no zero-point, thermal, spin–orbit or added dispersion term.", "known_errors": "Against measured barriers of interstitials, r²SCAN missed 13 in covalent semiconductors, mostly silicon, by 0.11 eV on average (at worst 0.75 too low); 5 of H, Li and He in TiO₂, SnO₂ and In₂O₃ by 0.42 eV on average (at worst 1.15 too low); and 10 loosely measured ones, most in nitrides, by 0.43 eV on average (at worst 1.15 too low). HSE06 did about as well. None was of a halogen or in HfO₂, ZrO₂ or Al₂O₃, and a measured barrier can include trapping or be along a harder direction. The search can miss a lower form or path. A second one, with other random starts and twice the effort, moved 3 of 97 barriers by over 0.1 eV. VASP, on the same structures, came within 0.02 eV of 18 r²SCAN barriers of closed-shell defects in hosts with a gap, on average, and 0.11 at worst.", "migration_barrier_eV": {"r2SCAN": 1.41, "HSE06": 1.34}, "r2SCAN_barrier_is_for_travel": "in all three dimensions", "directions": {"about": "These are r²SCAN's as relaxed, and those by extent count from form A. Directions and planes are in the conventional cell, and stand for their equivalents, which together may span more dimensions than one path does. All but the lowest had a lighter search, and so are upper bounds.", "r2SCAN_barriers_by_extent_of_travel_eV": {"in all three dimensions": 1.39}}, "path": {"about": "Structures and energies here are r²SCAN's as relaxed, before the final single points, and energies count from form A. A letter stands for all of a form's copies by symmetry, and a hop may be taken either way. Up to five of the lowest forms are listed, with those on the path. Other atoms than those named may lie well off their sites.", "forms": {"A": {"r2SCAN_energy_eV": 0.0, "is": "Br on a site of O, with a displaced O atom 4.1 Å from it. Nearest to the guest are 2 Al at 2.29 to 2.42 Å, 6 O at 2.62 to 2.84 Å and 2 La at 2.81 to 2.82 Å."}, "B": {"r2SCAN_energy_eV": 0.1, "is": "Br on a site of O, with a displaced O atom 2.8 Å from it. Nearest to the guest are 2 Al at 2.30 Å, 7 O at 2.75 to 2.83 Å and 2 La at 2.78 to 2.86 Å."}, "C": {"r2SCAN_energy_eV": 0.12, "is": "Br on a site of O, with a displaced O atom 2.7 Å from it. Nearest to the guest are 2 Al at 2.30 to 2.31 Å, 7 O at 2.66 to 2.85 Å and 2 La at 2.76 to 2.87 Å."}, "D": {"r2SCAN_energy_eV": 0.13, "is": "Br on a site of O, with a displaced O atom 2.6 Å from it. Nearest to the guest are 2 Al at 2.30 to 2.32 Å, 7 O at 2.65 to 2.85 Å and 1 La at 2.75 Å."}, "E": {"r2SCAN_energy_eV": 0.16, "is": "Br 0.3 Å from a site of O, with a displaced O atom 2.7 Å from it. Nearest to the guest are 2 Al at 2.30 Å, 7 O at 2.74 to 2.83 Å and 2 La at 2.78 to 2.86 Å."}, "F": {"r2SCAN_energy_eV": 0.2, "is": "Br on a site of O, with a displaced O atom 4.0 Å from it. Nearest to the guest are 2 Al at 2.30 to 2.40 Å, 6 O at 2.53 to 2.84 Å and 2 La at 2.70 to 2.77 Å."}, "G": {"r2SCAN_energy_eV": 0.21, "is": "Br on a site of O, with a displaced O atom 3.0 Å from it. Nearest to the guest are 2 Al at 2.26 to 2.31 Å and 1 La at 2.79 Å."}, "H": {"r2SCAN_energy_eV": 0.22, "is": "Br 0.5 Å from a site of O, with a displaced O atom 4.0 Å from it. Nearest to the guest are 2 Al at 2.30 to 2.40 Å, 6 O at 2.52 to 2.83 Å and 2 La at 2.69 to 2.78 Å."}, "I": {"r2SCAN_energy_eV": 0.24, "is": "Br on a site of O, with a displaced O atom 3.9 Å from it. Nearest to the guest are 2 Al at 2.30 to 2.39 Å, 6 O at 2.53 to 2.86 Å and 2 La at 2.69 to 2.79 Å."}}, "hops": [{"hop": 1, "between": ["B", "I"], "largest_moves": "O by 1.2 Å", "r2SCAN_energies_along_it_eV": [0.1, 0.12, 0.12, 0.28, 0.24]}, {"hop": 2, "between": ["I", "A"], "largest_moves": "O by 1.2 Å", "r2SCAN_energies_along_it_eV": [0.24, 0.28, 0.12, 0.16, 0.0]}, {"hop": 3, "between": ["H", "A"], "largest_moves": "O by 1.3 Å", "r2SCAN_energies_along_it_eV": [0.22, 0.29, 0.22, 0.2, 0.0]}, {"hop": 4, "between": ["F", "H"], "largest_moves": "Br by 2.2 Å, O by 1.9 Å, O by 1.8 Å, O by 1.1 Å and O by 1.1 Å", "r2SCAN_energies_along_it_eV": [0.2, 0.54, 1.05, 1.29, 1.39, 1.26, 0.91, 0.37, 0.22], "is_the_highest": true}, {"hop": 5, "between": ["B", "F"], "largest_moves": "O by 1.2 Å", "r2SCAN_energies_along_it_eV": [0.1, 0.15, 0.18, 0.26, 0.2]}], "a_sequence_of_hops_that_repeats": [1, 2, 3, 4, 5], "at_the_highest_saddle": "Nearest to the guest are 1 Al at 2.39 Å, 4 O at 2.42 to 2.62 Å, 2 La at 2.55 to 2.58 Å, 2 Al at 2.77 to 2.79 Å and 1 O at 2.88 Å."}, "r2SCAN_as_relaxed_by_sites_in_the_supercell_eV": {"80": 1.42, "270": 1.39, "80, for the larger cell's form and saddle": 1.6}, "structures": {"about": "The cells are the host's r²SCAN ones. The atoms are those within 4.5 Å of the guest, in Å from it, as r²SCAN relaxed them. The saddle needn't lie beside the lowest form.", "space_group": "R-3c (167)", "conventional_cell_ang": [[5.368, 0.0, 0.0], [-2.684, 4.649, 0.0], [0.0, 0.0, 13.11]], "supercell_ang": [[-8.052, -4.649, 13.11], [-8.052, 4.649, -13.11], [0.0, -9.297, -13.11]], "lowest_form": ["Br 0.00 0.00 0.00", "Al 1.59 -1.06 1.25", "Al -1.59 0.96 -1.55", "O 0.21 1.60 -2.07", "O -2.59 -0.48 0.15", "O -1.62 2.28 -0.19", "O -1.29 -0.72 -2.39", "La 1.50 2.38 -0.08", "La -1.47 0.62 2.32", "O 0.07 -1.59 2.33", "O 1.26 -2.54 0.12", "O 2.84 -0.35 -0.02", "O 1.69 0.54 2.25", "La 1.44 -0.90 -2.34", "La -1.39 -2.55 0.05", "O 0.02 2.74 2.02", "O 2.75 1.31 -2.25", "O 0.02 -3.21 -2.19", "O -3.42 0.99 -1.67", "O -2.73 -1.86 2.29", "O 2.79 -1.92 2.19", "Al -1.32 3.70 1.04", "O -1.99 1.93 -3.01", "Al 1.38 2.14 3.24", "Al 1.40 2.21 -3.31", "Al 4.09 0.62 -1.11", "Al -4.02 -0.97 1.12", "Al -1.31 -2.42 -3.29", "Al -1.29 -2.50 3.32", "Al 1.38 -3.98 -1.08", "O 0.07 4.43 -0.09", "O 0.04 1.27 4.28", "O 3.93 2.18 0.01"], "highest_saddle": ["Br 0.00 0.00 0.00", "Al -2.39 -0.07 -0.05", "O -1.36 -1.18 1.62", "O -1.34 1.15 -1.66", "La 0.56 2.04 1.42", "La 0.51 -2.06 -1.46", "O 2.08 0.77 -1.39", "O 2.09 -1.05 1.18", "Al 0.43 -1.64 2.19", "Al 0.44 1.53 -2.29", "O -2.09 -1.61 -1.15", "O -2.38 1.49 1.04", "Al 3.15 -0.05 -0.05", "O 0.59 -0.01 3.22", "O 0.59 3.05 -1.10", "O 0.33 -3.16 1.02", "O 0.33 -0.08 -3.33", "O 2.99 1.54 1.08", "O 3.29 -1.64 -1.17", "O -3.73 -0.89 0.92", "O -3.74 0.57 -1.16", "La -2.26 -0.06 3.30", "La -2.25 3.11 -1.17", "La -2.26 -3.17 1.05", "La -2.26 -0.05 -3.35", "O -0.93 2.26 3.28", "O -0.92 3.86 1.03", "O -0.87 -4.07 -1.24", "O -0.87 -2.53 -3.43", "O -0.71 -2.45 3.54", "O -0.70 2.54 -3.52", "Al -2.28 3.08 2.16", "O 1.80 -2.50 3.22", "O 1.81 2.21 -3.43", "La 3.13 -0.08 3.19", "La 3.13 3.00 -1.15"]}, "warnings_in_any_run_including_those_set_aside": {"cutoff_below_recommended": "The cutoff of 420 eV is below the recommended 500 eV.", "neb_end_point": "The first end point is at least 0.009 eV higher than another geometry on the same side of the energy maximum, so the barrier from this end point is underestimated.", "barrier_in_doubt": "The path is highest at an end point, so it has no barrier, to the accuracy of force_tolerance.", "lost_moment": "An atom or the cell lost its initial magnetic moment."}, "run_times": ["a first look at one charge, with several r²SCAN relaxations side by side, in our DFT code (81 atoms): 216 s on 16 vCPUs (AMD EPYC).", "a stretch of the search, which is many r²SCAN relaxations and elastic bands, in our DFT code, 5 runs (81 to 271 atoms): 1,615 to 6,316 s each on 16 vCPUs (AMD EPYC).", "r²SCAN single point, in our DFT code, 2 runs (81 atoms): 18 to 22 s each on 16 vCPUs (AMD EPYC).", "r²SCAN single point, at the higher cutoff and on the finer mesh, in our DFT code, 6 runs (271 atoms): 70 to 117 s each on 16 vCPUs (AMD EPYC).", "relaxations in r²SCAN and then in HSE06, in our DFT code, 3 runs (81 atoms): 74 to 82 s each on 16 vCPUs (AMD EPYC).", "elastic bands in r²SCAN and then in HSE06, with their ends' relaxations, in our DFT code, 3 runs (81 atoms): 522 to 577 s each on 16 vCPUs (AMD EPYC).", "HSE06 single point, in our DFT code (81 atoms): 47 s on 16 vCPUs (AMD EPYC).", "r²SCAN single points that test a closed shell against spin-polarised states, in our DFT code, 3 runs (81 to 271 atoms): 44 to 179 s each on 16 vCPUs (AMD EPYC)."]}